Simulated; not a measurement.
{"formula": "CoNiRh", "space_group": "Imm2", "property": "electric field gradients and quadrupole couplings", "method": {"name": "r²SCAN", "program": "our DFT code", "known_error": "In our tests on 74 crystals, none a known magnet or with a U, 83 quadrupole couplings lay typically 10% from the measured ones, but small ones can be far off, and in four salts with nearly degenerate d orbitals Fe's Mössbauer splittings were mostly 1.6 to 3 times too large."}, "notes": ["The gradients are for atoms at rest. Vzz is the tensor's principal value of largest size. A coupling is the size of eQVzz/h, for the isotope's tabulated quadrupole moment Q (Stone, IAEA, INDC(NDS)-0833, 2021).", "The gradient at Ni is less sure than the known error says. In our repeats of gradients over 0.3 × 10²¹ V/m² that passed our other checks, our DFT code's and VASP's sizes differed by over a quarter at 17 of 48 sites of Ni and 12 of 44 of Ir, against 4% of all others.", "The gradients are those of the magnetic state, whose order, uneven filling of the orbitals or slight distortion can give a site a gradient or an asymmetry that the structure's symmetry forbids. Where it makes a site's atoms differ, the largest is given. An NQR line leaves out the hyperfine field of that order, which would split it.", "The remaining notes are on the crystal's structure and ground state.", "r²SCAN puts the magnetic metals Cr, Fe and Co too low in energy beside many of their compounds, so one that has been made can seem unstable, most of all where that element is among its competing phases.", "r²SCAN can give a metal moments that are too large, or that the real one lacks, and can choose the wrong order."], "caution": "Some of these results are doubtful; see the notes after them.", "structure": {"cell": {"a": 2.593, "b": 3.588, "c": 7.706}, "sites": [["Co", "2a", 0, 0, 0], ["Ni", "2a", 0, 0, 0.3386], ["Rh", "2a", 0, 0, 0.6687]], "relaxed_in": "r²SCAN", "starting_structure": "a calculated one from the Alexandria database"}, "values": {"sites": {"Co": {"Vzz_1e21_V_per_m2": -0.57, "asymmetry": 1.0, "isotope": "59Co", "quadrupole_coupling_size_MHz": 5.8, "highest_NQR_line_MHz": 1.11}, "Ni": {"Vzz_1e21_V_per_m2": 1.67, "asymmetry": 0.19, "isotope": "61Ni", "quadrupole_coupling_size_MHz": 6.55, "highest_NQR_line_MHz": 3.29}, "Rh": {"Vzz_1e21_V_per_m2": -1.72, "asymmetry": 0.9}}}, "ground_state": {"method": "r²SCAN", "program": "our DFT code", "energy_above_hull_meV_per_atom": 41, "magnetic_order": "ferromagnetic"}, "notes_on_the_results": {"notes": ["By Löwdin's projections, Co's d orbitals hold 7.64 electrons, and dxy + dx²−y² − (dxz + dyz)/2 − dz² is 0.00, with z along the axis of Vzz. These counts move charge from anions to cations, so they compare only between sites with like neighbours, and to about 0.03 electron. A positive imbalance makes Vzz more positive, but uneven p orbitals, which aren't counted, often outweigh it.", "At Ni and Rh, a coarser mesh of k-points may change the gradient by up to a quarter, or by 0.04 × 10²¹ V/m² where it is small.", "Where the asymmetry is near 1, Vzz's sign and axis say little.", "The remaining notes are on the crystal's structure and ground state.", "The ground state leaves out spin–orbit coupling, which is strong on Rh, and can change or remove the moments, and with them the order and any gap."]}, "run_times": {"this_property": ["Our DFT code, r²SCAN single point with electric field gradients, 2 runs (3 atoms, spin-polarised): 2.0 min (11,979 k-points) and 4.7 min (30,375 k-points) on 16 vCPUs (AMD EPYC).", "Our DFT code, r²SCAN single point (3 atoms, 6,000 k-points, spin-polarised): 36 s on 16 vCPUs (AMD EPYC).", "Together these used 2.0 vCPU-hours."]}}